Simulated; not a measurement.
{"formula": "Ba2Pd6GeB", "space_group": "R-3m", "property": "orbital make-up of the electronic states", "method": {"name": "r²SCAN, with Löwdin's projections of the states", "program": "our DFT code", "known_error": "In our tests on 61 crystals, our DFT code and VASP agreed within 0.05 eV on a centre and 1 point on a share nine times in ten, but another choice of orbitals often changes a share by 10 to 60% of itself, and typically moves a centre by 0.1 eV, or by 0.3 for an early metal's d and 0.7 for a metal's p."}, "notes": ["Our DFT code projects the states on free atoms' orbitals, made orthogonal by Löwdin's method, and our own script averages over energy, so counts and shares are approximate.", "A shell's centre is the mean energy of the middle 80% of its filled states, over all its element's atoms, and its marks are the means around their 10% and 90% points. Its count includes its share of the bonds, so a formally empty shell has one too.", "Energies are from the Fermi level, and states are counted down to −12 eV, or −17 for Ba 5p, Ge 4s, Ge 4p and B 2p. A shell may have gaps between its marks, so its centre is a mean and needn't be a level. Weight in a distant band can pull a mark far out, and the centre too.", "Densities of states are of both spins, and are converged to about 5%, except beside narrow peaks and in dips. Those at the Fermi level are averaged over about 0.1 eV, so beside a steep edge they take in its tail.", "The rest of the states lies in shells that aren't named, such as most elements' outer s, or in no orbital, as between the atoms. Most metals' empty p shells aren't projected on, so their neighbours' counts and shares take in part of that weight.", "The empty d shell of Ba is projected on for the shares, and not for the counts.", "The d shell of Ba is wide enough to take in part of the neighbours' states, so its weight at the Fermi level can be too high.", "These states are calculated without spin–orbit coupling, which would split Ba 5p."], "values": {"filled_shells": {"Ba 5p": {"electrons_per_atom": 6.0, "centre_eV": -13.44, "lower_mark_eV": -13.7, "upper_mark_eV": -12.3}, "Pd 4d": {"electrons_per_atom": 9.4, "centre_eV": -3.08, "lower_mark_eV": -4.8, "upper_mark_eV": -1.8}, "Ge 4s": {"electrons_per_atom": 1.5, "centre_eV": -9.05, "lower_mark_eV": -9.9, "upper_mark_eV": -4.5}, "Ge 4p": {"electrons_per_atom": 3.2, "centre_eV": -3.02, "lower_mark_eV": -5.5, "upper_mark_eV": -0.5}, "B 2p": {"electrons_per_atom": 2.5, "centre_eV": -3.98, "lower_mark_eV": -5.9, "upper_mark_eV": -0.3}}, "states_at_the_fermi_level_per_eV_per_atom": 0.53, "mean_states_per_eV_per_atom_in_ranges_from_the_fermi_level": {"−1.5 to 0 eV": 0.32, "−0.3 to 0 eV": 0.48, "0 to 0.3 eV": 0.49, "0 to 1.5 eV": 0.38}, "shares_at_the_fermi_level_percent": {"Pd 4d": 35, "Ge 4p": 18, "Ba 5d": 17, "B 2p": 11, "Ge 4s": 1, "the rest": 18}, "states_at_the_fermi_level_per_eV_per_atom_of_its_element": {"Ba 5d": 0.44, "Pd 4d": 0.31, "Ge 4s": 0.027, "Ge 4p": 0.94, "B 2p": 0.59}}, "structure": {"cell": {"a": 6.034, "c": 18.497}, "sites": [["Ba", "6c", 0, 0, 0.2798], ["Pd", "18h", 0.1555, 0.8445, 0.1091], ["Ge", "3a", 0, 0, 0], ["B", "3b", 0, 0, 0.5]], "relaxed_in": "r²SCAN", "starting_structure": "a calculated one from the Alexandria database"}, "ground_state": {"method": "r²SCAN", "program": "our DFT code", "energy_above_hull_meV_per_atom": 39, "magnetic_order": "none"}, "notes_on_the_results": {"notes": ["Within 1.5 eV of the Fermi level the density of states, per eV and atom and averaged over about 0.1 eV, is highest (0.88) at the lower end of that range. Within 1.5 eV of the Fermi level it is lowest (0.14) at −1.10 eV."]}, "run_times": {"this_property": ["Our DFT code, r²SCAN single point with density of states, 2 runs (10 atoms, 7×7×7 k-mesh, 13×13×13 k-mesh for the density of states): 20 to 24 s each on 16 vCPUs (AMD EPYC).", "Of these, the runs added for the analysis of the shells (methods run: r²SCAN) used 5.3 vCPU-minutes.", "Of these, the runs added for the analysis of the Fermi level (methods run: r²SCAN) used 6.4 vCPU-minutes.", "A calculation may also rest on runs that weren't added for it."]}}